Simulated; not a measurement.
{"formula": "Y6GeTe2S3", "space_group": "C2/m", "property": "orbital make-up of the electronic states", "method": {"name": "r²SCAN, with Löwdin's projections of the states", "program": "our DFT code", "known_error": "In our tests on 61 crystals, our DFT code and VASP agreed within 0.05 eV on a centre and 1 point on a share nine times in ten, but another choice of orbitals often changes a share by 10 to 60% of itself, and typically moves a centre by 0.1 eV, or by 0.3 for an early metal's d and 0.7 for a metal's p."}, "notes": ["Our DFT code projects the states on free atoms' orbitals, made orthogonal by Löwdin's method, and our own script averages over energy, so counts and shares are approximate.", "A shell's centre is the mean energy of the middle 80% of its filled states, over all its element's atoms, and its marks are the means around their 10% and 90% points. Its count includes its share of the bonds, so a formally empty shell has one too.", "Energies are from the Fermi level, and states are counted down to −17 eV. A shell may have gaps between its marks, so its centre is a mean and needn't be a level. Weight in a distant band can pull a mark far out, and the centre too.", "Densities of states are of both spins, and are converged to about 5%, except beside narrow peaks and in dips. Those at the Fermi level are averaged over about 0.1 eV, so beside a steep edge they take in its tail.", "The rest of the states lies in shells that aren't named, such as most elements' outer s, or in no orbital, as between the atoms. Most metals' empty p shells aren't projected on, so their neighbours' counts and shares take in part of that weight.", "The d shell of Y is wide enough to take in part of the neighbours' states, so its weight in the filled states and at the Fermi level can be too high.", "These states are calculated without spin–orbit coupling, which would split Te 5p."], "values": {"filled_shells": {"Y 4d": {"electrons_per_atom": 2.1, "centre_eV": null, "lower_mark_eV": null, "upper_mark_eV": -0.4}, "Ge 4s": {"electrons_per_atom": 1.3, "centre_eV": -8.59, "lower_mark_eV": -8.7, "upper_mark_eV": -7.5}, "Ge 4p": {"electrons_per_atom": 3.3, "centre_eV": -2.07, "lower_mark_eV": -3.7, "upper_mark_eV": -1.5}, "Te 5s": {"electrons_per_atom": 1.6, "centre_eV": -12.61, "lower_mark_eV": -12.8, "upper_mark_eV": -12.1}, "Te 5p": {"electrons_per_atom": 4.5, "centre_eV": -4.16, "lower_mark_eV": -5.6, "upper_mark_eV": -3.0}, "S 3p": {"electrons_per_atom": 4.7, "centre_eV": -5.36, "lower_mark_eV": -6.2, "upper_mark_eV": -4.2}}, "states_at_the_fermi_level_per_eV_per_atom": 0.36, "mean_states_per_eV_per_atom_in_ranges_from_the_fermi_level": {"−1.5 to 0 eV": 0.23, "−0.3 to 0 eV": 0.37, "0 to 0.3 eV": 0.36, "0 to 1.5 eV": 0.53}, "shares_at_the_fermi_level_percent": {"Y 4d": 83, "Te 5p": 3, "S 3p": 3, "Ge 4p": 3, "the rest": 7}, "states_at_the_fermi_level_per_eV_per_atom_of_its_element": {"Y 4d": 0.6, "Ge 4s": 0.005, "Ge 4p": 0.11, "Te 5s": 0.003, "Te 5p": 0.074, "S 3p": 0.047}}, "structure": {"cell": {"a": 7.137, "b": 12.337, "c": 7.11, "beta": 109.56}, "sites": [["Y", "4i", 0.2155, 0, 0.7248], ["Y", "8j", 0.2449, 0.1542, 0.2737], ["Ge", "2a", 0, 0, 0], ["Te", "4g", 0, 0.3344, 0], ["S", "2d", 0, 0.5, 0.5], ["S", "4h", 0, 0.1746, 0.5]], "relaxed_in": "r²SCAN", "starting_structure": "a calculated one from the Alexandria database"}, "ground_state": {"method": "r²SCAN", "program": "our DFT code", "energy_above_hull_meV_per_atom": 48, "magnetic_order": "none"}, "notes_on_the_results": {"notes": ["Part of Y 4d lies far down, among the s bands, which pull its lower mark down to −9.7 eV, and can pull its centre too, which comes out at −3.46 eV, so neither is given as a value.", "Within 1.5 eV of the Fermi level the density of states, per eV and atom and averaged over about 0.1 eV, is highest (0.83) at the upper end of that range. Within 1.5 eV of the Fermi level it is lowest (0.095) at −1.30 eV."]}, "run_times": {"this_property": ["Our DFT code, r²SCAN single point with density of states (12 atoms, 6×6×6 k-mesh, 1,210-point k-mesh for the density of states): 58 s on 16 vCPUs (AMD EPYC)."]}}